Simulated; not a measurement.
{"formula": "SrSn(SO4)2", "space_group": "P-3", "property": "refractive index and optical absorption", "method": {"name": "r²SCAN by independent particles, moved to HSE06's gap, without excitons, local fields, phonons or spin–orbit coupling", "program": "dft", "known_error": "In our tests on 54 crystals with direct gaps over 1.2 eV, it missed the refractive index measured below the gap by 3% on average, while Abbe numbers were about a quarter too high, and absorption near the edge was often only half the measured."}, "notes": ["The remaining notes are on the crystal's structure and ground state.", "The gap in r²SCAN is typically 20 to 30% too narrow, by our tests."], "structure": {"cell": {"a": 5.243, "c": 7.817}, "sites": [["Sr", "1a", 0, 0, 0], ["Sn", "1b", 0, 0, 0.5], ["S", "2d", "1/3", "2/3", 0.2033], ["O", "2d", "1/3", "2/3", 0.0151], ["O", "6g", 0.1398, 0.3615, 0.2661]], "relaxed_in": "r²SCAN", "starting_structure": "a calculated one from the Alexandria database"}, "values": {"refractive_index_at_long_wavelengths": 1.72, "electronic_permittivity": 2.94, "refractive_index_at_589_nm": 1.75, "refractive_index_at_589_nm_by_polarisation": {"across c": 1.73, "along c": 1.78}, "birefringence_at_long_wavelengths": 0.05, "birefringence_at_589_nm": 0.048, "abbe_number": 34, "onset_of_direct_absorption_at_1_per_μm_eV": 4.98, "onset_above_band_gap_eV": 0.1, "onset_of_direct_absorption_at_10_per_μm_eV": 4.99, "direct_absorption_at_589_nm_per_μm": 0, "efficiency_of_an_ideal_solar_cell_0.5_μm_thick_by_direct_absorption_percent": 0.0}, "ground_state": {"method": "r²SCAN", "program": "dft", "energy_above_hull_meV_per_atom": 105, "magnetic_order": "none"}, "notes_on_the_results": {"notes": ["Every transition is moved up by 0.88 eV, which makes the least direct gap 4.98 eV, as in HSE06. The band gap in HSE06 is 4.88 eV, and without phonons nothing is absorbed between the two.", "The transition across r²SCAN's least direct gap, at M, is allowed: its Kane energy 2|p|²/m is 1.10 eV, as a mean over polarisations (1.6 across c and 0.19 along c).", "The polarisations' onsets lie close together: their spread, from where one reaches 1 per μm to where all do, is 0.02 eV.", "Up to 12 eV, the mean ε₂, smoothed, has 5 peaks, of which the lowest in energy and the most prominent are 2.3 at 5.2 eV, 1.7 at 6.2 eV, 3.3 at 7.6 eV and 2.4 at 9.8 eV.", "The onsets share the error of HSE06's gap. In our tests on crystals other than halides to which it gave 4 to 6 eV, HSE06 missed 14 measured band gaps by 0.4 eV on average, nearly always too narrow, and 28 edges of absorption by as much, either way."]}, "run_times": {"this_property": ["HSE06 single point with band energies (12 atoms, 24 k-points, bands at 1 k-point): 14 s on 16 vCPUs (AMD EPYC).", "r²SCAN single point with independent-particle optics, 2 runs (12 atoms, 81 k-points): 8 s (1 k-point for the optics, 28 empty bands) and 6.0 min (44 empty bands) on 4 vCPUs (AMD EPYC).", "Together these used 28 vCPU-minutes."]}}